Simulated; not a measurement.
{"formula": "Rb3Al2Bi3", "space_group": "Cmcm", "property": "Bader charges", "method": {"name": "r²SCAN+rVV10, with Bader's analysis of the density", "program": "our DFT code", "known_error": "In our tests on over 100 crystals, our DFT code's and VASP's mean charges of an element differed by 0.01 e in the median, and by about 0.3 e at most, in perchlorates, where our DFT code's match a calculation with all the electrons."}, "notes": ["A Bader charge is not an oxidation state: in a salt it's usually smaller, and in an alloy it also counts how the atoms share the space.", "Our own script averages the atoms' charges, and gives any maximum of the density on a bond between two like atoms of a non-metal or metalloid to those atoms.", "The values leave out spin–orbit coupling.", "The remaining notes are on the crystal's structure and ground state.", "The ground state's two gaps alone don't show whether spin–orbit coupling has inverted the bands.", "Without spin–orbit coupling, the gap in r²SCAN+rVV10 of a compound of Pb, Bi or Po can be far wider than the real one, as it is in PbTe and Bi₂Te₃.", "With spin–orbit coupling a gap in r²SCAN+rVV10 is usually too narrow, unless the bands are inverted, so it needn't be nearer the real one than the gap without."], "values": {"mean_charges_e": {"Rb": 0.74, "Al": 1.28, "Bi": -1.59}, "mean_basin_volumes_Å3": {"Rb": 32.9, "Al": 14.3, "Bi": 60.9}}, "structure": {"cell": {"a": 21.834, "b": 8.144, "c": 6.974}, "sites": [["Rb", "4c", 0, 0.141, 0.25], ["Rb", "8g", 0.1777, 0.8221, 0.25], ["Al", "8e", 0.4197, 0, 0], ["Bi", "4c", 0, 0.6878, 0.25], ["Bi", "8g", 0.1505, 0.32, 0.25]], "relaxed_in": "r²SCAN+rVV10", "starting_structure": "a guess, made by putting other elements into another crystal's structure, and relaxing or resizing it with learned potentials"}, "ground_state": {"method": "r²SCAN+rVV10", "program": "our DFT code", "energy_above_hull_meV_per_atom": 0, "magnetic_order": "none"}, "run_times": {"this_property": ["Our DFT code, r²SCAN+rVV10 single point with Bader charges (16 atoms, 80 k-points): 24 s on 16 vCPUs (Intel Xeon)."]}}